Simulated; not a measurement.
{"defect": "a vacancy of O", "passivant": "H and OH", "place": "0.1 Å into the amorphous SiO₂ from interface 1, the upper (001) face of Si under SiO₂", "stack": "HfO₂/SiO₂ on Si(001)", "series": ["the passivants of one O vacancy (at O99, a vacancy of O) in a stack of HfO₂/SiO₂ on Si(001), by the passivant", "H and OH, at the vacancy that O99 leaves in a stack of HfO₂/SiO₂ on Si(001), and in stacks of the same bonding, by the channel's share of Ge"], "model": "The clean cell has 289 atoms and is 10.9 × 10.9 Å in the plane. It repeats 16 Å of Si, 6 Å of amorphous SiO₂, 10 Å of amorphous HfO₂ and 6 Å of amorphous SiO₂, with no vacuum. The cell is a periodic stack of 16 Å of Si(001), at its own r²SCAN lattice in the plane, and 10 Å of amorphous HfO₂, of about 9.5 g/cm³, with 6 Å of amorphous SiO₂ between them on each side. The channel's two faces have 24 Si–O and 4 Si–H bonds, and 2 Si–Si between their own atoms. The film has just enough oxygen to close every shell. The learned potentials NEP89 and PET-MAD melted the film and cooled it over about 160 ps, with restraints that kept the faces' chosen bonds, the layers and a small dipole, and kept it from crystallising. It was chosen from several such quenches for a clean gap and a weak field in the channel, in r²SCAN. r²SCAN made and undid 24 defects in it, to let it settle, and relaxed its atoms and its period. A real interface has many local structures, and this is only one model.", "method": "Plane-wave PAW DFT in our DFT code, with waves that fade out about a cutoff of 510 eV and end at 561, the one k-point (¼, ¼, ¼) and 0.01 eV of Gaussian smearing. The meta-GGA r²SCAN and the screened hybrid HSE06 each relaxed all the atoms, at a fixed lattice. The learned potential PET-MAD, which knows no charge, relaxed 48 starts of the bare defect and 62 with the passivant, and proposed their forms. Rough neutral single points, and then the relaxed states' orbitals, suggested which charges could be stable with the Fermi level between about -1.6 and 2.7 eV on HSE06's scale below. No charge past ±4 was tried, nor past ±2 in a cell that differs from the clean one only by an O atom or an added H. r²SCAN relaxed the likeliest forms, and any that were built by rule, with the charge +2, 0, −1 or −2 when bare and +4, +3, +2, +1, 0, −1 or −2 with the passivant. In each charge that the bare defect or the passivated one held, it also relaxed any new form among the lowest two that another learned potential found from those forms and 32 or more distortions. For the bare and the passivated defect that search had two rounds, whose starts and forms are counted together, repeats included. The second had more and other distortions, and handed up to twice as many forms to r²SCAN. HSE06 relaxed the lowest of them, and further starts. Each charge's lowest state was then solved again with a free spin and a search for lower electronic states. A charge counts only if it stays at the defect, and its periodic images are removed by this study's own solution of Komsa and Pasquarello's model for layered dielectrics. The single points are only of the charges that HSE06 holds. So small a cell can't show a shallow level. A layer's band edges are calculated apart, in the same functional on a k-mesh, and lined up by the potential at its inner atoms. They are the bulk material's, and lack a thin layer's confinement, though a monolayer's are those of the lone sheet. A crystal's have r²SCAN's shift from spin–orbit coupling, which nothing else has, and a glass's lie in the tails of its bands. No energy has vibrations or temperature.", "known_errors": "Against 10 measured activation energies of H₂'s reaction with dangling bonds and of the H's loss, with zero-point terms, HSE06 was 0.35 eV off on average (16% of their size). That missed our marks, but beat predicting no change between like cases. The others' mean misses were: HISS 0.36 eV (17%), r²SCAN 0.39 eV (18%). At the Si and Ge of a channel, its barriers counted from H₂ in the gas were on average 0.33 eV too low (21%), and its energies to free an H atom 0.48 eV too high (18%). Some of the measured barriers count from H₂ dissolved in the oxide, which could move that first error by 0.1 eV (6%) either way. Those are all in Si, SiGe, SiC or SiO₂, and no other material's, passivant's or step's energy was checked. r²SCAN's anharmonic X–H stretches were on average 2.6% from 12 measured ones, some of them on free surfaces. That failed our check, as it did no better between like cases than predicting no change. Against 10 measured levels of dangling bonds at Si and SiC under SiO₂, HSE06 was 0.58 eV off on average (28% of the gap). That failed our check, as it did no better between like cases than predicting no change. On Si its +1/0 levels were on average 0.31 eV too low (28%), and its 0/−1 levels 0.13 eV too high (12%). On SiC those of a C adatom over a second-layer C, which may not be the measured centre, were 2.01 eV too high (62%). Against 46 measured levels of main-group defects in bulk crystals, placed in the middle of such stacks' channels, HSE06 gave a value for 43, and was 0.13 eV off on average (7% of the gap). That missed our marks, but beat predicting no change between like cases. Against 24 measured levels of transition metals placed likewise, HSE06 was 0.18 eV off on average (13% of the gap). That passed our check. Against 9 measured levels in insulators, which are less surely assigned, HSE06 gave a value for 7, and was 0.54 eV off on average (8% of the insulator's calculated gap), mostly too low. That missed our marks, but beat predicting no change between like cases. Against 36 measured valence offsets at insulators, HSE06 was 0.73 eV off on average (36% of their size), mostly too low. That missed our marks, but beat predicting no change between like cases. HSE06's isotropic hyperfine couplings were a median of 22% from 9 measured ones. That missed our marks, but beat predicting no change between like cases. This stack's HSE06 barrier for holes from Si into amorphous SiO₂, as a mean over its interfaces, is 0.61 eV (14%) under the median of 4 laboratories' measurements. This stack's HSE06 barrier for holes from amorphous HfO₂ into amorphous SiO₂, as a mean over its interfaces, is 0.54 eV (53%) under the median of 2 laboratories' measurements. This stack's HSE06 barrier for electrons from the valence edge of Si into amorphous SiO₂, as a mean over its interfaces, is 0.63 eV (15%) under the median of 2 laboratories' measurements. A 4×4 k-mesh moved r²SCAN's formation energies of seven defects by up to 0.03 eV (about 1%) in a stack on Si that is 12 Å wide, and a Si vacancy's by 0.18 eV (about 5%) in one of 11 Å. The search for forms had one round unless the method says two, and it can miss a lower one, above all in a glass. After one round, a harder search put some charge over 0.1 eV lower in r²SCAN in 18 of 70 random defects, by 0.55 eV on average (19% of those formation energies) and up to 1.3. After two, a third round did so in 8 of 50 others, by 0.47 eV on average (23% of those formation energies) and up to 1.0. A state with fewer than two unpaired electrons had our DFT code's light search for lower electronic states, and its standard one lowered none of 180 such states. In 139 defects, VASP's r²SCAN levels on the same structures differed by 0.02 eV on average (0.8% of the first layer's HSE06 gap). In 73 cases drawn at random, a wider search from another seed found a passivated form over 0.1 eV lower in r²SCAN for 21, by up to 3.44 eV (74% of its binding energy). In 69 cases, VASP's r²SCAN binding energy on the same structures differed by 0.03 eV on average (0.5%).", "notes": ["In each charge the search preferred forms in which each group stays whole. One with other bonds can be lower.", "At a level outside the gap of Si, one of the two charges would in time give its carrier to those bands. It stays at the defect here, since this thin cell's gap is wider or its own atoms hold it.", "Bare: In r²SCAN the search found a lower electronic state for charge −2, whose energy is given without a relaxation of its own.", "Bare: The defect may have further levels in its own layer's wider gap, since a charge whose orbital lies in the bands of Si can't be kept on it here.", "With the passivant: The defect may have further levels in its own layer's wider gap, since a charge whose orbital lies in the bands of Si can't be kept on it here."], "conventions": "Edges, levels and orbitals count from each functional's own valence edge of Si, where that layer comes nearest to the bare defect. A built-in field makes that edge vary with depth, which moves any energy that changes the charge. A binding energy is what it takes to remove the passivant, and a reaction energy is negative where passivation gives energy off. An energy at an edge or at mid-gap has the Fermi level there in Si, and each defect in its lowest held charge. Atoms keep their numbers in the clean stack, added ones follow those, and z runs across the layers. Each near atom is at its periodic image nearest the defect, so a bond may cross the cell's edge. An IAO charge is an atom's charge in our DFT code's intrinsic atomic orbitals.", "band_edges_eV": {"HSE06": {"Si": {"valence": 0.0, "conduction": 1.13}, "amorphous SiO₂": {"valence": -3.95, "conduction": 3.52}, "amorphous HfO₂": {"valence": -3.2, "conduction": 2.36}}, "HISS": {"Si": {"valence": 0.0, "conduction": 1.41}, "amorphous SiO₂": {"valence": -4.44, "conduction": 4.1}, "amorphous HfO₂": {"valence": -3.63, "conduction": 2.73}}, "TASK": {"Si": {"valence": 0.0, "conduction": 1.0}, "amorphous SiO₂": {"valence": -3.72, "conduction": 4.77}, "amorphous HfO₂": {"valence": -2.93, "conduction": 2.39}}, "r²SCAN": {"Si": {"valence": 0.0, "conduction": 0.76}, "amorphous SiO₂": {"valence": -3.35, "conduction": 3.01}, "amorphous HfO₂": {"valence": -2.68, "conduction": 1.77}}, "G₀W₀ from HSE06, in the bulk crystal, on HSE06's scale, with no like correction to the defect's levels": {"known_error": "G₀W₀'s edges aren't shown to be better than the hybrids'. It has no vertex terms or vibrations, its gap of Si is 1.41 eV, or 26% over the 1.12 measured at room temperature, and a start from r²SCAN made seven crystals' gaps 6 to 15% narrower.", "Si": {"valence": -0.55, "conduction": 0.86}}}, "binding_energy_eV": {"against a free H atom and a free OH radical": {"with both in charge 0": {"HSE06": 5.93, "HISS": 6.13, "r²SCAN": 6.19}, "at the valence edge": {"HSE06": 5.93, "HISS": 6.13, "r²SCAN": 6.19}, "at mid-gap": {"HSE06": 5.93, "HISS": 6.13, "r²SCAN": 6.19}, "at the conduction edge": {"HSE06": 5.93, "HISS": 6.13, "r²SCAN": 6.19}}}, "reaction_energy_at_mid-gap_eV": {"exchanging atoms with H₂ molecules and O₂ molecules": {"HSE06": -3.28, "HISS": -3.64, "r²SCAN": -3.4}, "from H₂O": {"HSE06": -0.66, "HISS": -0.88, "r²SCAN": -0.92}}, "effect on the gap of Si": {"bare, it is neutral across the gap; with the passivant, it is neutral across the gap": ["HSE06", "HISS", "TASK", "r²SCAN"]}, "lowest_held_charges_as_the_Fermi_level_rises_through_that_gap": {"bare": {"HSE06": ["0"], "HISS": ["0"], "TASK": ["0"], "r²SCAN": ["0"]}, "passivated": {"HSE06": ["0"], "HISS": ["0"], "TASK": ["0"], "r²SCAN": ["0"]}}, "charge_transition_levels_eV": {"bare": {"0/−1, which are never the lowest together in HSE06": {"HSE06": 3.13, "HISS": 3.49, "TASK": 3.34}, "0/−2": {"HSE06": 2.32, "HISS": 2.69, "TASK": 2.38, "r²SCAN": 1.96}, "−1/−2, which are never the lowest together in HSE06": {"HSE06": 1.5, "HISS": 1.89, "TASK": 1.41}}, "passivated": {"+2/+1, which are never the lowest together in HSE06": {"HSE06": 0.1, "HISS": 0.17, "TASK": -0.04, "r²SCAN": -0.07}, "+2/0": {"HSE06": -0.23, "HISS": -0.1, "TASK": -0.55, "r²SCAN": -0.42}, "+1/0, which are never the lowest together in HSE06": {"HSE06": -0.57, "HISS": -0.36, "TASK": -1.06, "r²SCAN": -0.77}}}, "agreement_of_the_functionals": {"spread_of_the_binding_energy_at_mid-gap": "0.26 eV, or 4% of HSE06's binding energy", "all_give_the_reaction_with_the_elements_one_sign": true}, "bare_at_mid-gap_in_HSE06": [{"charge": "0", "net_spin_moment_mu_B": 0, "atoms": [{"atom": "Si96", "bonds_angstrom": {"O107": 1.678, "Si88": 2.386, "Si87": 2.438, "Si95": 2.489}, "bond_angles_degrees": [97.6, 102.7, 105.7, 110.9, 114.8, 123.1], "iao_charge": 0.56, "iao_charge_in_the_clean_stack": 1.08}, {"atom": "Si95", "bonds_angstrom": {"O106": 1.649, "Si84": 2.371, "Si85": 2.403, "Si96": 2.489}, "bond_angles_degrees": [103.1, 103.6, 108.7, 110.1, 112.8, 118.6], "iao_charge": 0.56, "iao_charge_in_the_clean_stack": 1.08}], "distances_across_the_defect_angstrom": {"Si96–Si95": 2.49}, "new_bonds_angstrom": {"Si95–Si96": 2.49}, "largest_move_of_a_host_atom_angstrom": {"within 5 Å": 0.42, "beyond": 0.12}, "included_correction_for_periodic_images_eV": 0.0}], "passivated_in_HSE06": [{"charge": "+2", "net_spin_moment_mu_B": 0, "atoms": [{"atom": "H290", "bonds_angstrom": {"Si96": 1.581, "Si87": 1.79}, "bond_angles_degrees": [140.6], "iao_charge": -0.15}, {"atom": "O291", "bonds_angstrom": {"H292": 0.973, "Si96": 1.742, "Si95": 1.848}, "bond_angles_degrees": [103.7, 109.1, 146.5], "iao_charge": -0.74}, {"atom": "H292", "bonds_angstrom": {"O291": 0.973}, "iao_charge": 0.45}, {"atom": "Si96", "bonds_angstrom": {"H290": 1.581, "O107": 1.596, "O291": 1.742, "Si88": 2.334}, "bond_angles_degrees": [97.1, 98.8, 106.9, 110.7, 113.3, 125.9], "iao_charge": 1.2, "iao_charge_in_the_clean_stack": 1.08}, {"atom": "Si95", "bonds_angstrom": {"O106": 1.615, "O291": 1.848, "Si84": 2.336, "Si85": 2.375}, "bond_angles_degrees": [90.7, 104.4, 106.0, 109.5, 115.8, 125.1], "iao_charge": 0.97, "iao_charge_in_the_clean_stack": 1.08}, {"atom": "Si87", "bonds_angstrom": {"H290": 1.79, "Si79": 2.337, "Si93": 2.345, "Si78": 2.364}, "bond_angles_degrees": [96.8, 98.3, 100.7, 114.1, 116.4, 130.4], "iao_charge": 0.2, "iao_charge_in_the_clean_stack": -0.07}], "distances_across_the_defect_angstrom": {"Si96–Si95": 3.44}, "new_bonds_angstrom": {"Si87–H290": 1.79, "Si95–O291": 1.85, "Si96–H290": 1.58, "Si96–O291": 1.74, "O291–H292": 0.97}, "broken_bonds_angstrom": {"Si87–Si96": 3.17}, "largest_move_of_a_host_atom_angstrom": {"within 5 Å": 0.51, "beyond": 0.13}, "localised_orbitals": [{"eV": 0.34, "spin": "both", "filling": 0.0, "share_on_the_near_atoms": 0.67, "largest_shares": {"Si87": 0.24, "H290": 0.12, "Si96": 0.09, "Si79": 0.04}}], "included_correction_for_periodic_images_eV": -0.14}, {"charge": "+1", "net_spin_moment_mu_B": 1, "atoms": [{"atom": "H290", "bonds_angstrom": {"Si96": 1.479}, "iao_charge": -0.11}, {"atom": "O291", "bonds_angstrom": {"H292": 0.972, "Si96": 1.792, "Si95": 1.835}, "bond_angles_degrees": [103.0, 105.6, 147.2], "iao_charge": -0.74}, {"atom": "H292", "bonds_angstrom": {"O291": 0.972}, "iao_charge": 0.44}, {"atom": "Si96", "bonds_angstrom": {"H290": 1.479, "O107": 1.619, "O291": 1.792, "Si88": 2.358}, "bond_angles_degrees": [93.3, 102.2, 107.2, 111.3, 119.9, 120.0], "iao_charge": 1.05, "iao_charge_in_the_clean_stack": 1.08}, {"atom": "Si95", "bonds_angstrom": {"O106": 1.626, "O291": 1.835, "Si84": 2.345, "Si85": 2.384}, "bond_angles_degrees": [91.6, 105.2, 110.1, 111.8, 114.2, 120.5], "iao_charge": 0.98, "iao_charge_in_the_clean_stack": 1.08}, {"atom": "Si87", "bonds_angstrom": {"Si79": 2.297, "Si93": 2.342, "Si78": 2.353}, "bond_angles_degrees": [100.4, 115.6, 124.4], "iao_charge": -0.06, "iao_charge_in_the_clean_stack": -0.07}], "distances_across_the_defect_angstrom": {"Si96–Si95": 3.48}, "new_bonds_angstrom": {"Si95–O291": 1.84, "Si96–H290": 1.48, "Si96–O291": 1.79, "O291–H292": 0.97}, "broken_bonds_angstrom": {"Si87–Si96": 3.08}, "largest_move_of_a_host_atom_angstrom": {"within 5 Å": 0.54, "beyond": 0.24}, "hirshfeld_spins": {"Si87": 0.43, "Si96": 0.1}, "hyperfine_couplings_MHz": [{"atom": "Si87", "isotope": "Si-29", "isotropic": -184.1, "principal_values": [-308.9, -122.0, -121.3]}, {"atom": "Si96", "isotope": "Si-29", "isotropic": -73.7, "principal_values": [-82.9, -70.1, -68.0]}, {"atom": "H290", "isotope": "H-1", "isotropic": 44.8, "principal_values": [36.9, 41.6, 55.8]}, {"atom": "Si68", "isotope": "Si-29", "isotropic": -31.3, "principal_values": [-43.6, -25.7, -24.6]}], "localised_orbitals": [{"eV": 0.86, "spin": "down", "filling": 0.0, "share_on_the_near_atoms": 0.62, "largest_shares": {"Si87": 0.31, "H290": 0.07, "Si96": 0.06, "Si79": 0.05}}], "included_correction_for_periodic_images_eV": -0.01}, {"charge": "0", "net_spin_moment_mu_B": 0, "atoms": [{"atom": "H290", "bonds_angstrom": {"Si96": 1.499}, "iao_charge": -0.18}, {"atom": "O291", "bonds_angstrom": {"H292": 0.961, "Si95": 1.673}, "bond_angles_degrees": [114.0], "iao_charge": -0.82}, {"atom": "H292", "bonds_angstrom": {"O291": 0.961}, "iao_charge": 0.41}, {"atom": "Si96", "bonds_angstrom": {"H290": 1.499, "O107": 1.686, "Si88": 2.348, "Si87": 2.405}, "bond_angles_degrees": [93.6, 98.2, 101.1, 107.0, 116.9, 130.7], "iao_charge": 0.74, "iao_charge_in_the_clean_stack": 1.08}, {"atom": "Si95", "bonds_angstrom": {"O106": 1.633, "O291": 1.673, "Si84": 2.339, "Si85": 2.388}, "bond_angles_degrees": [100.7, 102.4, 107.5, 109.2, 112.7, 122.8], "iao_charge": 1.05, "iao_charge_in_the_clean_stack": 1.08}], "distances_across_the_defect_angstrom": {"Si96–Si95": 3.92}, "new_bonds_angstrom": {"Si95–O291": 1.67, "Si96–H290": 1.5, "O291–H292": 0.96}, "largest_move_of_a_host_atom_angstrom": {"within 5 Å": 0.7, "beyond": 0.05}, "included_correction_for_periodic_images_eV": 0.0, "near_atoms_angstrom": {"O291": [-0.69, -0.71, -0.08], "H292": [-0.65, -0.57, 0.87], "Si96": [1.01, 0.88, -0.53], "O107": [1.16, 0.57, 1.12], "Si95": [-1.9, -1.75, -0.57], "Si87": [-0.73, 1.98, -1.77], "H290": [1.98, 2.0, -0.7], "Si88": [2.02, -0.66, -1.99], "Si175": [2.11, 0.03, 2.33], "O106": [-2.6, -2.11, 0.86], "O129": [2.36, -1.56, 2.14], "Si85": [-0.7, -3.36, -1.86], "Si84": [-3.47, -0.57, -1.84], "O242": [1.34, 0.28, 3.77], "O169": [-1.76, -1.93, 3.42], "Si160": [-2.41, -2.88, 2.27], "O100": [3.6, 2.87, 0.79], "Si78": [0.61, 3.37, -3.2], "Si75": [3.42, 0.68, -3.33], "Si275": [4.53, 1.9, 1.7], "Si89": [3.73, 3.59, -0.68], "Si86": [2.07, 4.72, -1.95], "Si83": [4.83, 2.11, -2.12]}}], "hydrogen's_vibrations_in_r²SCAN": {"charge": "0", "stretches_with_only_that_bond's_atoms_moving_per_cm": [{"bond": "Si96–H290", "length_angstrom": 1.497, "with_H": {"harmonic": 2101, "anharmonic_fundamental": 2017}, "with_D": {"harmonic": 1512, "anharmonic_fundamental": 1468}}, {"bond": "O291–H292", "length_angstrom": 0.964, "with_H": {"harmonic": 3773, "anharmonic_fundamental": 3603}, "with_D": {"harmonic": 2747, "anharmonic_fundamental": 2656}}]}, "higher_forms_with_the_passivant": {"charge +2": {"r²SCAN": [{"eV_higher": 0.47, "net_spin_moment_mu_B": 0, "new_bonds_angstrom": {"Si88–H290": 1.66, "Si95–O291": 1.87, "Si96–H290": 1.58, "Si96–O291": 1.74, "O291–H292": 0.98}, "broken_bonds_angstrom": {"Si88–Si96": 3.13}}]}, "charge +1": {"r²SCAN": [{"eV_higher": 0.12, "net_spin_moment_mu_B": 1, "new_bonds_angstrom": {"Si87–O291": 1.81, "Si96–H290": 1.47, "Si96–O291": 1.73, "O291–H292": 1.04}, "broken_bonds_angstrom": {"Si87–Si96": 3.14}}, {"eV_higher": 0.69, "net_spin_moment_mu_B": 1, "new_bonds_angstrom": {"Si88–H290": 1.5, "Si95–O291": 1.8, "Si96–O291": 1.79, "O291–H292": 0.98}, "broken_bonds_angstrom": {"Si88–Si96": 3.72}}]}, "charge 0": {"r²SCAN": [{"eV_higher": 0.16, "net_spin_moment_mu_B": 0, "new_bonds_angstrom": {"Si95–H290": 1.49, "Si96–O291": 1.66, "O291–H292": 0.96}}, {"eV_higher": 1.38, "net_spin_moment_mu_B": 0, "new_bonds_angstrom": {"Si88–H290": 1.5, "Si95–O291": 1.74, "Si96–O291": 1.9, "O291–H292": 0.98}, "broken_bonds_angstrom": {"Si88–Si96": 4.19}}]}}, "charges_tried_and_not_held_with_the_passivant": {"r²SCAN": {"+4": "a hole lay in the stack's own filled states, wholly or in part", "+3": "a hole lay in the stack's own filled states, wholly or in part", "−1": "an electron lay in the stack's own empty states, wholly or in part", "−2": "an electron lay in the stack's own empty states, wholly or in part"}}, "run_times": ["r²SCAN relaxation in our DFT code, 13 runs (288 to 289 atoms): 105 to 1,275 s each on 16 vCPUs (AMD EPYC, Intel Xeon).", "search of the defect's forms with the learned potential PET-MAD, 4 runs (288 to 291 atoms): 299 to 1,127 s each on 16 vCPUs (AMD EPYC).", "r²SCAN single point with a search for lower states in our DFT code, 3 runs (288 to 289 atoms): 184 to 1,424 s each on 32 vCPUs (AMD EPYC).", "r²SCAN rough single points on the proposed forms in our DFT code, 7 runs (288 to 291 atoms): 53 to 317 s each on 16 vCPUs (AMD EPYC, Intel Xeon, Intel Xeon 6975P-C).", "relaxations with a learned potential, and not DFT, 10 runs (288 to 291 atoms): 7 to 17 s each on one shared H100.", "HSE06 relaxation in our DFT code (289 atoms): 481 s on 32 vCPUs (AMD EPYC).", "HSE06 single point with a search for lower states in our DFT code, 4 runs (289 to 291 atoms): 65 to 79 s each on one H100.", "HSE06 relaxation in our DFT code, 3 runs (288 atoms): 22 to 53 s each on one H200.", "HSE06 single point with a search for lower states in our DFT code, 3 runs (288 atoms): 65 to 72 s each on one H200.", "HISS single point with a search for lower states in our DFT code, 4 runs (288 to 289 atoms): 81 to 100 s each on one H200.", "TASK single point with a search for lower states in our DFT code, 4 runs (288 to 289 atoms): 215 to 603 s each on 32 vCPUs (AMD EPYC, Intel Xeon).", "r²SCAN relaxation in our DFT code, 24 runs (291 atoms): 14 to 62 s each on one H100.", "r²SCAN single point with a search for lower states in our DFT code, 3 runs (291 atoms): 20 to 45 s each on one H100.", "HSE06 relaxation in our DFT code, 3 runs (291 atoms): 26 to 49 s each on one H100.", "HISS single point with a search for lower states in our DFT code, 3 runs (291 atoms): 83 to 95 s each on one H100.", "TASK single point with a search for lower states in our DFT code, 3 runs (291 atoms): 20 to 34 s each on one H100.", "r²SCAN displacements of hydrogen in our DFT code (291 atoms): 1,685 s on 16 vCPUs (Intel Xeon 6975P-C)."]}